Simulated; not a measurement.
{"formula": "PtRh3Se8", "space_group": "C2/m", "property": "orbital make-up of the electronic states", "method": {"name": "r²SCAN+rVV10, with Löwdin's projections of the states", "program": "our DFT code", "known_error": "In our tests on 61 crystals, our DFT code and VASP agreed within 0.05 eV on a centre and 1 point on a share nine times in ten, but another choice of orbitals often changes a share by 10 to 60% of itself, and typically moves a centre by 0.1 eV, or by 0.3 for an early metal's d and 0.7 for a metal's p."}, "notes": ["Our DFT code projects the states on free atoms' orbitals, made orthogonal by Löwdin's method, and our own script averages over energy, so counts and shares are approximate.", "A shell's centre is the mean energy of the middle 80% of its filled states, over all its element's atoms, and its marks are the means around their 10% and 90% points. Its count includes its share of the bonds, so a formally empty shell has one too.", "Energies are from the Fermi level, and states are counted down to −12 eV, or −17 for Se 4p. A shell may have gaps between its marks, so its centre is a mean and needn't be a level. Weight in a distant band can pull a mark far out, and the centre too.", "Densities of states are of both spins, and are converged to about 5%, except beside narrow peaks and in dips. Those at the Fermi level are averaged over about 0.1 eV, so beside a steep edge they take in its tail.", "The rest of the states lies in shells that aren't named, such as most elements' outer s, or in no orbital, as between the atoms. Most metals' empty p shells aren't projected on, so their neighbours' counts and shares take in part of that weight.", "These states are calculated without spin–orbit coupling, which would split Pt 5d and Se 4p."], "values": {"filled_shells": {"Pt 5d": {"electrons_per_atom": 8.4, "centre_eV": -3.87, "lower_mark_eV": -5.7, "upper_mark_eV": -1.6}, "Rh 4d": {"electrons_per_atom": 7.9, "centre_eV": -2.5, "lower_mark_eV": -4.9, "upper_mark_eV": -0.7}, "Se 4p": {"electrons_per_atom": 4.2, "centre_eV": -3.31, "lower_mark_eV": -5.8, "upper_mark_eV": -0.6}}, "states_at_the_fermi_level_per_eV_per_atom": 0.45, "mean_states_per_eV_per_atom_in_ranges_from_the_fermi_level": {"−1.5 to 0 eV": 0.94, "−0.3 to 0 eV": 0.67, "0 to 0.3 eV": 0.3, "0 to 1.5 eV": 0.22}, "shares_at_the_fermi_level_percent": {"Se 4p": 67, "Rh 4d": 27, "Pt 5d": 3, "the rest": 4}, "states_at_the_fermi_level_per_eV_per_atom_of_its_element": {"Pt 5d": 0.14, "Rh 4d": 0.48, "Se 4p": 0.45}}, "structure": {"cell": {"a": 10.055, "b": 7.341, "c": 8.148, "beta": 128.42}, "sites": [["Pt", "2a", 0, 0, 0], ["Rh", "2b", 0, 0.5, 0], ["Rh", "4f", 0.25, 0.25, 0.5], ["Se", "4i", 0.039, 0, 0.3345], ["Se", "4i", 0.4628, 0, 0.6689], ["Se", "8j", 0.214, 0.2524, 0.1709]], "relaxed_in": "r²SCAN+rVV10", "starting_structure": "a calculated one from the Alexandria database"}, "ground_state": {"method": "r²SCAN+rVV10", "program": "our DFT code", "energy_above_hull_meV_per_atom": 47, "magnetic_order": "none"}, "notes_on_the_results": {"notes": ["Within 1.5 eV of the Fermi level the density of states, per eV and atom and averaged over about 0.1 eV, is highest (1.18) at −1.20 eV. It stays above half of that from −2.48 to −0.08 eV, which reaches beyond those 1.5 eV. Within 1.5 eV of the Fermi level it is lowest (0.068) at +1.10 eV."]}, "run_times": {"this_property": ["Our DFT code, r²SCAN+rVV10 single point with density of states (12 atoms, 7×7×7 k-mesh, 12×12×12 k-mesh for the density of states): 52 s on 16 vCPUs (AMD EPYC)."]}}